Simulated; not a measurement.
{"series": "Permittivity and gap: rutile TiO₂ with 1 In for Ti in 16 formula units, made neutral, in the lowest arrangement found, stress-free", "what_changes": "what makes it neutral", "about": "These values are gathered from the members' own records, and the series may have further members that aren't given here. A pair of members is compared in the methods that have both. The methods disagree on it if two put it in opposite orders, each by more than any stated margin, and it's otherwise too close to tell if one is within that margin. Signs are counted likewise. A percentage is null where the mean size is within the margin. Agreement between methods doesn't show that they're right.", "quantities": [{"quantity": "1000 over the mean static permittivity", "methods_and_checks": ["DFT in VASP at 0 K, in small ordered cells, from structures that the learned potential PET-MAD proposed. Each functional has its own relaxations. A ferroelectric cell's permittivity is that of one frozen domain. So a dopant or strain that makes it more polar can lower it here, and yet raise it at room temperature, by bringing the Curie point nearer. No such permittivity has a check against measurements. Of the checks against measurements that bear on such cells, r²SCAN+rVV10 passed 1 and missed 3, as the members' records say. It missed the check of changes with doping and alloying. A doped cell is one arrangement in one shape of cell, either of which can decide the sign of a change. Undoped rutile TiO₂ is much too soft here. Its permittivity in r²SCAN+rVV10 is about 270 along a and 440 along c, against a measured 90 and 167 at room temperature, and 115 and 251 at 4 K (Samara and Peercy). So it probably turns polar too readily with strain or dopants. In PBEsol even the stress-free crystal distorts, by its vibration at (½, ½, ¼), which the real one doesn't."], "agreement": {"margin": 0.3, "all methods": {"on_each_pair's_order": {"agree": 18, "disagree": 7, "too_close_to_tell": 3}}}}, {"quantity": "the permittivity between fields of ±1 MV/cm along the most polarisable axis", "methods_and_checks": ["DFT in VASP at 0 K, in small ordered cells, from structures that the learned potential PET-MAD proposed. Each functional has its own relaxations. Of the checks against measurements that bear on such cells, r²SCAN+rVV10 passed none and missed 1, as the members' records say. A doped cell is one arrangement in one shape of cell, either of which can decide the sign of a change."], "agreement": {"margin": 7.8, "all methods": {"on_each_pair's_order": {"agree": 24, "disagree": 1, "too_close_to_tell": 3}}}}, {"quantity": "the gap, in eV", "methods_and_checks": ["DFT in VASP at 0 K, in small ordered cells, from structures that the learned potential PET-MAD proposed. Each functional has its own relaxations, but for the hybrids and any G₀W₀, which are on the r²SCAN+rVV10 structures. Of the checks against measurements that bear on such cells, HSE06 passed 1 and missed none, as the members' records say. A doped cell is one arrangement in one shape of cell, either of which can decide the sign of a change."], "agreement": {"margin": 0.02, "all methods": {"on_each_pair's_order": {"agree": 21, "disagree": 1, "too_close_to_tell": 6}}, "HSE06 against r²SCAN+rVV10": {"on_each_pair's_order": {"agree": 25, "disagree": 0, "too_close_to_tell": 3}, "mean_difference": 1.18, "mean_absolute_difference_as_percent_of_the_mean_size": 52.9}, "dielectric-dependent hybrid against r²SCAN+rVV10": {"on_each_pair's_order": {"agree": 22, "disagree": 0, "too_close_to_tell": 6}, "mean_difference": 0.884, "mean_absolute_difference_as_percent_of_the_mean_size": 39.7}}}]}